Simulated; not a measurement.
{"formula": "NdCoSi2", "space_group": "Cmcm", "property": "a calculation that gave no result", "of": {"calculation": "a search for hops in a learned potential", "settings": {"ion": "Si", "by": "interstitial"}}, "method": {"name": "a search for hops in a learned potential, for the crystal as relaxed in r²SCAN", "program": "UPET 0.3.1, and our DFT code"}, "notes": ["The remaining notes are on the crystal's structure and ground state.", "Nd is calculated as trivalent, with its 4f electrons held in the core, so their moment and levels are left out. Its PAW file is pslibrary's, regenerated with an added f projector that was set by agreement with VASP."], "structure": {"cell": {"a": 4.154, "b": 16.311, "c": 4.044}, "sites": [["Nd", "4c", 0, 0.1079, 0.25], ["Co", "4c", 0, 0.3183, 0.25], ["Si", "4c", 0, 0.4559, 0.25], ["Si", "4c", 0, 0.75, 0.25]], "relaxed_in": "r²SCAN", "starting_structure": "a calculated one from the Materials Project"}, "ground_state": {"method": "r²SCAN", "program": "our DFT code", "energy_above_hull_meV_per_atom": 0, "magnetic_order_without_4f_moments": "none"}, "notes_on_the_results": {"notes": ["No barrier is given for interstitial Si, since the search in the learned potential failed to reach the saddle of a hop that may decide the barrier. So DFT had no sound path to calculate. The search ran in the learned potential PET-OMat, in a supercell of 72 atoms that repeats every 10.3 Å, with the crystal's lattice held. The interstitial and its saddles were then relaxed again in a cell of 288 atoms (17.4 Å), whose energies are given. In PET-OMat the perfect supercell is slightly unstable: relaxed from small random shifts, its atoms end up to 0.20 Å from their sites, and its energy falls by 0.5 meV per atom, or 0.04 eV in all. The hops are those of the distorted supercell, with one of each kind standing for the rest. The interstitial can rest in several forms. Form A is at (0.06, 0.35, 0.19), with 1 Co at 2.05 Å and 3 Si at 2.18 to 2.53 Å (1 atom of Co has moved 1.3 Å). Form B, which is 0.11 eV higher, is a pair of Si atoms 2.01 Å apart that share one Si2 site (1 atom of Co has moved 1.1 Å). Form C, which is 0.12 eV higher, is spread out, with 3 Si atoms off their sites in place of 2, whose sites span 4.15 Å. Form D, which is 0.25 eV higher, is at (0.13, 0.30, 0.13), with 1 Co at 2.09 Å and 3 Si at 2.30 to 2.55 Å (1 atom of Co has moved 1.3 Å). Form E, which is 0.26 eV higher, is at (0.00, 0.10, 0.75), with 2 Co at 2.30 Å, 3 Si at 2.40 to 2.48 Å and 2 Nd at 2.59 Å. Energies are counted from the interstitial's lowest form. The interstitial's lowest hops are one from form C to form C, in which 2 atoms move together, by 0.78 and 0.78 Å, with its saddle at 0.13 eV; one from form B to form D, in which 2 atoms move together, by 0.91 and 0.79 Å, at 0.34 eV; one from form B to form E, in which 2 atoms move together, by 2.55 and 0.79 Å, at 0.59 eV; one from form D to form D, in which 2 atoms move together, by 1.85 and 1.82 Å, at 0.65 eV; one from form D to form D, in which 2 atoms move together, by 1.85 and 1.85 Å, at 0.73 eV in the smaller cell. A saddle that is given only for the smaller cell couldn't be followed into the larger. Of 40 candidate hops, 22 were followed to a saddle, and 6 of those proved to be several hops in a row. As the potential relaxes them, without DFT, the hops that it followed to a saddle cross the crystal in the ac plane at 0.65 eV, which is at best an upper limit. That figure doesn't count as a value. Halfway along, and roughly relaxed by the potential in the smaller cell, 2 hops whose saddles weren't reached lie at 0.24 eV and 0.59 eV. The search broke down there, so that is no result. Every barrier, place, length and energy here, but the perfect crystal's, comes from structures that the learned potential relaxed and DFT didn't. Fixed settings of the search for hops, unless a run says otherwise: BFGS relaxes the defect's forms to 0.015 eV/Å or for 150 steps, whichever comes first. Each hop is first relaxed halfway along, in up to 5 of the roomiest ways past the atoms in between. Only hops that may bear on a barrier, and a few more, get a band, by one of those ways. Another way gets one only if its middle lies below that band's top, so a lower way can be missed. A band starts with 5 to 9 images between its ends, and has springs of 1 eV/Å² and the improved tangent. FIRE moves it to 0.3 eV/Å or for 25 steps, and then, with its top image climbing and looser limits for the others, to 0.04 eV/Å or for 80 steps. A band that passes a resting place is split there. A top image that hasn't settled is then moved on its own, by BFGS. A hop is given up if its ends relax to other places, if over 0.12 eV/Å is left on its top image, or if an atom jumps over 2.2 Å between images. In a larger cell BFGS relaxes each form and saddle to 0.01 eV/Å or for 110 steps, with a saddle kept from moving along its unstable mode, or along its band if none is found. It counts as lost there if its fastest atom's distance to one of its 4 nearest neighbours changes by over 0.3 Å. Any band still running 120 minutes into the search is stopped, and so is any relaxation at 180 minutes. Fixed settings of the denser bands in PET-OMat: up to 12 hops that still have no saddle, and may decide the easiest path or the barrier that was asked for, get such bands from two starts, and keep the lower. Those have 7 to 35 images between their ends, whatever number the run has set, and springs of 5 eV/Å². FIRE moves them whole for up to 250 steps, and only then do their top images climb, by BFGS. They are given up 220 minutes into the search, and in this potential the search's other two limits on time are 180 minutes longer than usual. Within one search, any second potential only recalculates the energies, with no atom moved, and its figures aren't given here."]}, "run_times": {"this_calculation": ["The learned potential PET-OMat, relaxations and nudged elastic bands for an interstitial's hops, then single points of the smaller cell in MACE-MPA-0 (73 atoms, at least 22 paths, minima and saddles relaxed again with 289 atoms): 3.3 h on 16 vCPUs (AMD EPYC)."]}}